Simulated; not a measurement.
{"formula": "K2MnU2Te6", "space_group": "C2/m", "property": "plasma frequency and Fermi velocity", "method": {"name": "r²SCAN+rVV10", "program": "The DFT code and BoltzTraP2 26.3.1", "known_error": "In our tests on 28 metals, its plasma frequencies missed the measured ones by 13% in the median and were mostly too high, most of all in the magnets Fe and FeSn, at 1.7 and 2.6 times the measured."}, "notes": ["BoltzTraP2 interpolated the bands from 398 irreducible k-points. The sums over the Fermi surface are at 300 K, without spin–orbit coupling. The plasma frequency is Drude's, unscreened. All electrons are taken to have one mean free path λ, which isn't calculated. Correlations that make electrons heavier are left out.", "In reality an actinide's 5f bands are much changed by spin–orbit coupling and by correlation, which are left out, so these figures are only a rough guide wherever those bands reach the Fermi level.", "These are the figures of the magnetic order that is given, and can change much with that order.", "The remaining notes are on the crystal's structure and ground state.", "A partly filled 5f shell has several states in r²SCAN, and a calculation can end in one that is up to 0.1 eV per atom above the lowest, with another gap and another ranking of the magnetic orders. In our tests, r²SCAN's volumes for metals with moments on uranium ran from 4% too small to 7% too large.", "DFT can miss strong correlation in the 5f bands of uranium, so the real states at the Fermi level may be quite different.", "r²SCAN+rVV10 can give a metal moments that are too large, or that the real one lacks, and can choose the wrong order."], "caution": "Some of these results are doubtful; see the notes after them.", "structure": {"cell": {"a": 7.533, "b": 12.991, "c": 8.628, "beta": 107.23}, "sites": [["K", "4g", 0, 0.1699, 0], ["Mn", "2c", 0, 0, 0.5], ["U", "4h", 0, 0.3321, 0.5], ["Te", "4i", 0.2578, 0, 0.2924], ["Te", "8j", 0.2342, 0.1596, 0.7064]], "relaxed_in": "r²SCAN+rVV10", "starting_structure": "a calculated one from the Alexandria database"}, "values": {"plasma_frequency_eV": 0.26, "rms_fermi_velocity_1e5_m_per_s": 0.91, "resistivity_times_mean_free_path_1e-16_ohm_m2": 735, "lowest_plasma_frequency_eV": 0.02, "highest_plasma_frequency_eV": 0.33, "resistivity_times_mean_free_path_along_best_axis_1e-16_ohm_m2": 461, "resistivity_times_mean_free_path_along_worst_axis_1e-16_ohm_m2": null, "spin_polarisation_of_current_percent": 100}, "ground_state": {"method": "r²SCAN+rVV10", "program": "dft", "energy_above_hull_meV_per_atom": 59, "magnetic_order": "ferromagnetic", "kind_of_order_is_decided_in_this_method": false}, "notes_on_the_results": {"notes": ["Those differ slightly, which adds to the error of any difference between the runs, and can by itself fail a check.", "The plasma frequency is 0.33 eV along b, 0.30 along a and 0.02 normal to the ab plane, with a root mean square of 0.26.", "The resistivity times λ is 461 × 10⁻¹⁶ Ω m² along b, 528 along a and 49000 normal to the ab plane, with a harmonic mean of 735. A product of over 999 isn't given as a value, since it is only rough, and the k-mesh's noise can make it far too low.", "The mean plasma frequency is 0.26 eV for the majority spin and 0.00 eV for the minority spin, which add in squares. In these sums the two spins have 0.11 and 0.00 states per eV and atom. With one relaxation time, the current's spin polarisation is 100%, in favour of the majority spin.", "A plasma frequency under 0.2 eV may be mostly the k-mesh's noise.", "In this method it has few carriers, whose number rests on a slight overlap of the bands, so these figures are only rough.", "The remaining notes are on the crystal's structure and ground state.", "The ground state's moments on uranium are the spins alone, without the orbital moments that spin–orbit coupling brings. The real moments on uranium, and their order, may be quite different, and in many such metals they vanish.", "The magnetic order is undecided, since the lowest states are too close to rank with confidence.", "The ground state's bands, in r²SCAN+rVV10, touch or overlap only slightly, and that functional can close a real gap."]}, "run_times": {"this_property": ["r²SCAN+rVV10 single point with band energies, 6 runs (11 atoms, 240 k-points, spin-polarised): from 3.0 min (bands at 55 k-points) to 3.7 min (bands at 398 k-points) on 16 vCPUs (Intel Xeon), summing to 20 min.", "r²SCAN+rVV10 single point with band energies, 5 runs (11 atoms, 240 k-points, spin-polarised): from 8.2 min (bands at 55 k-points) to 12 min (bands at 160 k-points) on 16 vCPUs (Intel Xeon), summing to 55 min.", "BoltzTraP2, band interpolation and Boltzmann transport, 3 runs (11 atoms, 4 bands): from 3 s (55 irreducible k-points) to 3 s (398 irreducible k-points) on 4 vCPUs (Intel Xeon), summing to 9 s.", "Together these used 20 vCPU-hours."]}}